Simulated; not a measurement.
{"formula": "SrSiN2", "space_group": "P2_1/c", "property": "Seebeck coefficient against doping and temperature", "of": {"carriers": "electrons"}, "method": {"name": "Boltzmann equation at a constant relaxation time, on r²SCAN's bands with spin–orbit coupling", "program": "The DFT code and BoltzTraP2 26.3.1", "known_error": "In our only tests with gaps over 1 eV in r²SCAN, on three oxides and TiCoSb, whose gaps reach 2.2 eV, it fell short of all 14 measured coefficients, typically by a third."}, "notes": ["BoltzTraP2 interpolated the bands from 213 k-points that symmetry leaves distinct, and misses further points near the edges by about 1 meV.", "Each mass is that of one parabolic band with as many electrons and the same conductivity or Seebeck coefficient.", "The values without an axis are for grains of all orientations side by side. In so low a symmetry the axes are the conductivity's principal ones, which are found anew at each doping and temperature.", "While one sign of carrier conducts, the coefficient depends on how the relaxation time changes with energy, and not on its length. The second set of values has scattering in proportion to the density of states, which in doped crystals missed measurements by more, nearly always falling short, and sometimes had the wrong sign.", "Doping only moves the Fermi level in the static crystal's bands, which is crude at 10²¹ per cm³. Phonon drag and polarons are left out, and whether the crystal can be so doped or so heated isn't calculated.", "The remaining notes are on the crystal's structure and ground state.", "The gap in r²SCAN is typically 20 to 30% too narrow, by our tests."], "values": {"net_doping_per_cm3": [1e+18, 1e+19, 1e+20, 1e+21], "seebeck_coefficient_microvolt_per_K": {"300 K": [-395, -207, -89, -54], "600 K": [-538, -346, -191, -98], "900 K": [-648, -452, -272, -136]}, "seebeck_coefficient_with_scattering_by_density_of_states_microvolt_per_K": {"300 K": [-339, -155, -12, 5], "600 K": [-440, -246, -71, 31], "900 K": [-520, -323, -135, 8]}, "seebeck_coefficient_by_axis_microvolt_per_K": {"best conducting": {"300 K": [-397, -208, -84, -70], "600 K": [-527, -334, -173, -122], "900 K": [-628, -432, -251, -156]}, "second": {"300 K": [-392, -204, -109, -36], "600 K": [-568, -377, -229, -75], "900 K": [-687, -491, -309, -122]}, "third": {"300 K": [-395, -208, -79, -52], "600 K": [-524, -331, -174, -88], "900 K": [-628, -432, -252, -119]}}, "conductivity_over_relaxation_time_1e18_per_ohm_m_s": {"300 K": [0.061, 0.6, 4.9, 22], "600 K": [0.045, 0.43, 3.6, 20], "900 K": [0.029, 0.29, 2.6, 18]}, "conductivity_over_relaxation_time_by_axis_1e18_per_ohm_m_s": {"best conducting": {"300 K": [0.084, 0.82, 6.9, 28], "600 K": [0.06, 0.58, 4.7, 26], "900 K": [0.037, 0.36, 3.2, 23]}, "second": {"300 K": [0.051, 0.5, 3.9, 25], "600 K": [0.038, 0.38, 3.4, 21], "900 K": [0.03, 0.3, 2.8, 19]}, "third": {"300 K": [0.047, 0.46, 3.9, 14], "600 K": [0.035, 0.34, 2.7, 13], "900 K": [0.022, 0.21, 1.9, 11]}}, "fermi_level_above_the_conduction_band_bottom_eV": {"300 K": [-0.05, 0.02, 0.14, 0.28], "600 K": [-0.18, -0.06, 0.08, 0.26], "900 K": [-0.36, -0.18, 0.01, 0.23]}, "conductivity_mass_in_electron_masses": {"300 K": [0.46, 0.47, 0.58, 1.3], "600 K": [0.63, 0.65, 0.78, 1.4], "900 K": [0.96, 0.97, 1.1, 1.6]}, "seebeck_mass_in_electron_masses": {"300 K": [0.46, 0.47, 0.68, 1.8], "600 K": [0.71, 0.73, 0.96, 1.8], "900 K": [1.1, 1.1, 1.3, 1.8]}, "highest_power_factor_over_relaxation_time_1e10_W_per_m_K2_s": {"300 K": 8.0, "600 K": 20, "900 K": 33}, "doping_at_that_power_factor_per_cm3": {"300 K": 6e+20, "600 K": 7e+20, "900 K": 9e+20}, "seebeck_coefficient_at_that_power_factor_microvolt_per_K": {"300 K": -73, "600 K": -114, "900 K": -140}, "with_a_coefficient_of_at_least_100_microvolt_per_K": {"highest_power_factor_over_relaxation_time_1e10_W_per_m_K2_s": {"300 K": 3.3}, "doping_at_that_power_factor_per_cm3": {"300 K": 6e+19}, "seebeck_coefficient_at_that_power_factor_microvolt_per_K": {"300 K": -101}}, "gap_of_these_bands_eV": 3.4}, "structure": {"cell": {"a": 5.995, "b": 7.273, "c": 5.509, "beta": 113.49}, "sites": [["Sr", "4e", 0.1617, 0.0707, 0.3241], ["Si", "4e", 0.3926, 0.6413, 0.4343], ["N", "4e", 0.2819, 0.7274, 0.1188], ["N", "4e", 0.2932, 0.0899, 0.9162]], "relaxed_in": "r²SCAN", "starting_structure": "a measured one from the Crystallography Open Database"}, "ground_state": {"method": "r²SCAN", "program": "dft", "energy_above_hull_meV_per_atom": 0, "magnetic_order": "none"}, "notes_on_the_results": {"notes": ["The bands have a gap of 3.40 eV, against a gap of 3.40 eV without spin–orbit coupling.", "Within 0.3 eV of their bottom, the conduction bands have minima at Γ (one valley) and at the zone-boundary point k = (0.5, 0, 0) (one valley, 0.20 eV higher). Here k is in the reciprocal axes of the conventional cell. Valleys with a barrier of under 15 meV between them count as one.", "The highest power factor is sought among the dopings of 10¹⁷ to 10²¹ per cm³ that give the coefficient the carriers' own sign, and leave the Fermi level within 0.5 eV of the gap. At 300 K its coefficient is under 100 μV/K in size, so the carriers' own conduction of heat would leave a poor thermoelectric."]}, "run_times": {"this_property": ["r²SCAN+SOC single point with band energies, 3 runs (16 atoms, 48 k-points): from 16 s (bands at 41 k-points) to 37 s (bands at 140 k-points) on 16 vCPUs (AMD EPYC), summing to 76 s.", "BoltzTraP2, band interpolation and Boltzmann transport (16 atoms, 10 bands, 213 irreducible k-points): 5 s on 4 vCPUs (Intel Xeon).", "BoltzTraP2, band interpolation and search for valleys (16 atoms, 10 bands, 213 irreducible k-points): 2 s on 4 vCPUs (Intel Xeon).", "Together these used 21 vCPU-minutes."]}}